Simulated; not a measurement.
{"formula": "Co3Ni2", "space_group": "R-3m", "property": "orbital make-up of the electronic states", "method": {"name": "r²SCAN, with Löwdin's projections of the states", "program": "our DFT code", "known_error": "In our tests on 61 crystals, our DFT code and VASP agreed within 0.05 eV on a centre and 1 point on a share nine times in ten, but another choice of orbitals often changes a share by 10 to 60% of itself, and typically moves a centre by 0.1 eV, or by 0.3 for an early metal's d and 0.7 for a metal's p."}, "notes": ["Our DFT code projects the states on free atoms' orbitals, made orthogonal by Löwdin's method, and our own script averages over energy, so counts and shares are approximate.", "A shell's centre is the mean energy of the middle 80% of its filled states, over all its element's atoms, and its marks are the means around their 10% and 90% points. Its count includes its share of the bonds, so a formally empty shell has one too.", "Energies are from the Fermi level, and states are counted down to −12 eV. A shell may have gaps between its marks, so its centre is a mean and needn't be a level. Weight in a distant band can pull a mark far out, and the centre too.", "Densities of states are of both spins, and are converged to about 5%, except beside narrow peaks and in dips. Those at the Fermi level are averaged over about 0.1 eV, so beside a steep edge they take in its tail.", "The rest of the states lies in shells that aren't named, such as most elements' outer s, or in no orbital, as between the atoms. Most metals' empty p shells aren't projected on, so their neighbours' counts and shares take in part of that weight.", "The remaining notes are on the crystal's structure and ground state.", "r²SCAN puts the magnetic metals Cr, Fe and Co too low in energy beside many of their compounds, so one that has been made can seem unstable, most of all where that element is among its competing phases.", "r²SCAN can give a metal moments that are too large, or that the real one lacks, and can choose the wrong order."], "values": {"filled_shells": {"Co 3d": {"electrons_per_atom": 7.8, "centre_eV": -2.85, "lower_mark_eV": -5.0, "upper_mark_eV": -0.8}, "Ni 3d": {"electrons_per_atom": 8.8, "centre_eV": -2.4, "lower_mark_eV": -4.4, "upper_mark_eV": -0.9}}, "states_at_the_fermi_level_per_eV_per_atom": 0.79, "mean_states_per_eV_per_atom_in_ranges_from_the_fermi_level": {"−1.5 to 0 eV": 1.4, "−0.3 to 0 eV": 1.0, "0 to 0.3 eV": 0.89, "0 to 1.5 eV": 1.0}, "shares_at_the_fermi_level_percent": {"Co 3d": 52, "Ni 3d": 36, "the rest": 11}, "states_at_the_fermi_level_per_eV_per_atom_of_its_element": {"Co 3d": 0.69, "Ni 3d": 0.72}}, "structure": {"cell": {"a": 2.459, "c": 30.414}, "sites": [["Co", "3a", 0, 0, 0], ["Co", "6c", 0, 0, 0.1994], ["Ni", "6c", 0, 0, 0.4]], "relaxed_in": "r²SCAN", "starting_structure": "a calculated one from the Alexandria database"}, "ground_state": {"method": "r²SCAN", "program": "our DFT code", "energy_above_hull_meV_per_atom": 37, "magnetic_order": "ferromagnetic"}, "notes_on_the_results": {"notes": ["Within 1.5 eV of the Fermi level the density of states, per eV and atom and averaged over about 0.1 eV, is highest (2.87) at −1.40 eV. Within 1.5 eV of the Fermi level it is lowest (0.45) at the upper end of that range.", "The remaining notes are on the crystal's structure and ground state.", "Another structure of this formula, one built by analogy with a form of Fe₃Ni₂, in space group P4/mmm, lies 17 meV per atom below the crystal."]}, "run_times": {"this_property": ["Our DFT code, r²SCAN single point with density of states (5 atoms, 17×17×17 k-mesh, 31×31×31 k-mesh for the density of states, spin-polarised): 96 s on 16 vCPUs (AMD EPYC)."]}}